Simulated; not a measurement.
{"formula": "K2U3N6", "space_group": "C2/m", "property": "relaxed structure and formation energy", "method": {"name": "r²SCAN", "program": "dft", "known_error": "On compounds of Pa to Cm in our tests, with or without rVV10, it missed over 50 measured formation enthalpies by 0.07 to 0.08 eV per atom and 147 volumes by 2.2% on average. Its competing phases and elements may have used any of our builds. Put on one zero, their energies agreed within 0.13 meV per atom in nine of ten, but about one magnetic run in fifty ended in another state."}, "notes": ["A learned potential took the relaxation's first steps, and DFT finished it. No distortion of lower symmetry was looked for, except any that an order of spins or orbitals brings, so the crystal may be unstable against one.", "The values with spin–orbit coupling rest on a further run, with no atom moved and the spins started along c. All the others leave it out. With Pa to Cm we haven't tested the coupling's effect on the formation energy against measurement, and it can differ much between functionals and between programs.", "The hull is built from a list of measured and predicted phases of these elements, in the same method. Most of those were relaxed by a learned potential and then loosely by DFT, which in a few left the potential's cell as it was.", "In our tests the cohesive energies of Th to Cm missed by up to 1 eV per atom.", "A label such as U1 counts that element's sites, in the structure's order.", "The formation energy is relative to bcc K, α-U and N₂ molecules.", "Our list of phases has no other structure of this formula, so none was compared.", "A partly filled 5f shell has several states in r²SCAN, and a calculation can end in one that is up to 0.1 eV per atom above the lowest, with another gap and another ranking of the magnetic orders. In our tests against measurement, r²SCAN bound U₂N₃ too strongly, by 0.12 to 0.15 eV per atom, though it had UN's formation energy right.", "The moments on uranium are the spins alone, without the orbital moment, which opposes the spin and is usually as large or larger. The real moments on uranium, and their order, may be quite different, or they may vanish.", "Uranium has no stable isotope, so this crystal is radioactive.", "Its two gaps alone don't show whether spin–orbit coupling has inverted the bands.", "With spin–orbit coupling a gap in r²SCAN is usually too narrow, unless the bands are inverted, so it needn't be nearer the real one than the gap without.", "r²SCAN can choose the wrong magnetic order, or give one to a crystal that really has none."], "values": {"formation_energy_eV_per_atom": -1.283, "energy_above_hull_meV_per_atom": 47, "cohesive_energy_eV_per_atom": 5.54, "band_gap_eV": 0.67, "gap_is_direct": false, "least_direct_gap_eV": 0.68, "density_g_per_cm3": 7.01, "volume_Å3_per_atom": 18.86, "magnetic_order": "antiferromagnetic", "kind_of_order_is_decided_in_this_method": true, "net_moment_μB_per_formula_unit": 0.0, "formation_energy_with_spin_orbit_eV_per_atom": -1.33, "band_gap_with_spin_orbit_eV": 0.4, "dimensions_of_bonding": 3, "is_polar": false, "nearest_neighbours_Å": {"U–N": 2.13, "K–N": 2.99}, "neighbours": {"K": "6 N (2 at 2.99, 2 at 3.02 and 2 at 3.05 Å)", "U1": "6 N (2 at 2.13 and 4 at 2.25 Å) and 6 U (4 at 3.51 and 2 at 3.53 Å) [UN₆ octahedron, angles 76 to 104°]", "U2": "6 N (2 at 2.23, 2 at 2.27 and 2 at 2.31 Å) and 6 U (4 at 3.51, 1 at 3.53 and 1 at 3.54 Å)", "N1": "3 U (1 at 2.13 and 2 at 2.31 Å) and 2 K at 3.02 Å", "N2": "3 U (1 at 2.23, 1 at 2.25 and 1 at 2.27 Å) and 2 K at 2.99 and 3.05 Å"}, "shortest_distances_of_other_pairs_Å": {"K–K": 3.51, "K–U": 3.81}, "lowest_mixture_of_other_formulas": [{"formula": "KUN2", "space_group": "R-3m", "share_of_atoms": 0.727, "formation_energy_eV_per_atom": -1.244, "structure_is_from": "our own calculations"}, {"formula": "UN2", "space_group": "Fm-3m", "share_of_atoms": 0.273, "formation_energy_eV_per_atom": -1.558, "structure_is_from": "the Materials Project"}], "energy_above_that_mixture_meV_per_atom": 47}, "structure": {"cell": {"a": 6.07, "b": 10.587, "c": 6.747, "beta": 106.88}, "sites": [["K", "4g", 0, 0.1666, 0], ["U", "2c", 0, 0, 0.5], ["U", "4h", 0, 0.333, 0.5], ["N", "4i", 0.2655, 0, 0.352], ["N", "8j", 0.2108, 0.1674, 0.6504]], "relaxed_in": "r²SCAN", "before_relaxation": {"source": "a calculated one from the Alexandria database", "space_group": "C2/m", "cell": {"a": 6.094, "b": 10.559, "c": 6.82, "beta": 107.23}, "sites": [["K", "4g", 0, 0.1669, 0], ["U", "2c", 0, 0, 0.5], ["U", "4h", 0, 0.3335, 0.5], ["N", "4i", 0.2774, 0, 0.3539], ["N", "8j", 0.2127, 0.1703, 0.6487]]}}, "notes_on_the_results": {"notes": ["Through its 6 N, each U shares edges with 6 U. That count leaves out K.", "The band gap is indirect, from the zone-boundary point k = (0, 1, 0) to a point near k = (0.56, 0.04, −0.6). The least direct gap lies at a point near k = (0.39, 1, −0.33). r²SCAN puts the filled 5f levels of uranium too high and the empty ones too low, so the real gap may be much wider than r²SCAN's. Here k is in the reciprocal axes of the conventional cell."]}, "run_times": {"relaxation_and_ground_state": ["The learned potential PET-OMat, first guess at the structure, which DFT may not use (11 atoms): 5 s on 4 vCPUs (AMD EPYC).", "r²SCAN single point, 6 runs (11 atoms): from 11 s (100 k-points, light settings) to 31 s (100 k-points, spin-polarised, light settings) on 4 vCPUs (Intel Xeon), summing to 2.3 min.", "r²SCAN single point, 14 runs (spin-polarised): from 6 s (22 atoms, 50 k-points, light settings) to 33 s (11 atoms, 192 k-points) on 16 vCPUs, summing to 4.1 min.", "r²SCAN relaxation (11 atoms, 180 k-points, spin-polarised, 17 steps): 4.0 min on 16 vCPUs (Intel Xeon).", "r²SCAN single point with band energies, 2 runs (11 atoms, 192 k-points, spin-polarised): 50 s (bands at 76 k-points) and 54 s (bands at 197 k-points) on 16 vCPUs (Intel Xeon).", "r²SCAN single point with band energies (11 atoms, 4×4×4 k-mesh, bands at 14 k-points, spin-polarised): 49 s on 4 vCPUs (Intel Xeon).", "r²SCAN+SOC single point with band energies, 2 runs (11 atoms, 4×4×4 k-mesh): 17 s (with a search for the band edges over many further k-points) and 24 s (bands at 14 k-points) on 16 vCPUs.", "Together these used 3.0 vCPU-hours."]}}